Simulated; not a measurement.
{"formula": "Na6NpO6", "space_group": "R-3", "property": "electric field gradients and quadrupole couplings", "method": {"name": "r²SCAN+U (U = 1 eV on Np)", "program": "dft", "known_error": "In our tests on 74 crystals, none a known magnet or with a U, 83 quadrupole couplings lay typically 10% from the measured ones, but small ones can be far off, and in four salts with nearly degenerate d orbitals Fe's Mössbauer splittings were mostly 1.6 to 3 times too large."}, "notes": ["The gradients are for atoms at rest. Vzz is the tensor's principal value of largest size. A coupling is the size of eQVzz/h, for the isotope's tabulated quadrupole moment Q (Stone, IAEA, INDC(NDS)-0833, 2021).", "Spin–orbit coupling is left out, which can move the gradients at and beside Np. In our tests it moved some heavy elements' by next to nothing, and Bi's in Bi₂Se₃ by over half.", "The gradients are those of the magnetic state, whose order, uneven filling of the orbitals or slight distortion can give a site a gradient or an asymmetry that the structure's symmetry forbids. Where it makes a site's atoms differ, the largest is given. An NQR line leaves out the hyperfine field of that order, which would split it.", "The remaining notes are on the crystal's structure and ground state.", "The ground state's moments on neptunium are the spins alone, without the orbital moments that spin–orbit coupling brings. The real moments on neptunium, and their order, may be quite different, or they may vanish.", "With spin–orbit coupling a gap in r²SCAN+U is usually too narrow, so it needn't be nearer the real one than the gap without.", "r²SCAN+U can choose the wrong magnetic order, or give one to a crystal that really has none."], "caution": "Some of these results are doubtful; see the notes after them.", "structure": {"cell": {"a": 9.039, "c": 7.634}, "sites": [["Na", "18f", 0.0428, 0.2604, 0.6694], ["Np", "3a", 0, 0, 0], ["O", "18f", 0.0481, 0.2078, 0.1592]], "relaxed_in": "r²SCAN+U (U = 1 eV on Np)", "starting_structure": "a guess, made by putting other elements into another crystal's structure, and relaxing or resizing it with learned potentials"}, "values": {"sites": {"Na": {"Vzz_1e21_V_per_m2": -1.57, "asymmetry": 0.82, "Vzz_axis": "towards a neighbouring O", "isotope": "23Na", "quadrupole_coupling_size_MHz": 3.95, "highest_NQR_line_MHz": 2.19}, "Np": {"Vzz_1e21_V_per_m2": null}, "O": {"Vzz_1e21_V_per_m2": 2.62, "asymmetry": 0.47, "isotope": "17O", "quadrupole_coupling_size_MHz": 1.62, "highest_NQR_line_MHz": 0.467}}}, "ground_state": {"method": "r²SCAN+U", "program": "dft", "energy_above_hull_meV_per_atom": 0, "magnetic_order": "ferromagnetic", "kind_of_order_is_decided_in_this_method": false}, "notes_on_the_results": {"notes": ["In 10²¹ V/m², Vzz comes out as −3.15 (asymmetry 0.00) at Np. That isn't given as a value, since the f shell may be partly filled, and this calculation can't be relied on for which of its orbitals are filled.", "Where the asymmetry is near 1, Vzz's sign and axis say little.", "The remaining notes are on the crystal's structure and ground state.", "The magnetic order is undecided, since the lowest states are too close to rank with confidence.", "The gap depends on the order: in r²SCAN+U and on the same k-points, another state, with opposed spins and no net moment, has a gap that is 0.12 eV wider.", "The electrons with a U may settle in several states, and this is the lowest that a search found in this cell."]}, "run_times": {"this_property": ["r²SCAN+U single point with electric field gradients (13 atoms, 256 k-points, spin-polarised): 11 s on 16 vCPUs (AMD EPYC)."]}}